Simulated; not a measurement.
{"formula": "Ca3Bi2Te6", "space_group": "R-3m", "property": "surface energy and band edges", "of": {"face": "(0 0 0 1)", "termination": "Te, with Bi at 1.67 Å beneath it as cut"}, "method": {"name": "r²SCAN+rVV10 on a slab, with HSE06 for the band edges that are marked so", "program": "dft", "known_error": "In our tests on ten faces, ionisation energies were on average 0.4 eV off in HSE06 and 0.8 in r²SCAN, and up to 1.1 and 1.7 too low (MgO), and seven faces' affinities 0.3 and 0.4 eV off on average, and up to 0.9 and 1.2; the surface energy is untested."}, "notes": ["Layers, chains or molecules can stay where the learned potential left them, with forces under the limit, so the outer atoms' moves are unsure.", "The cut breaks no bond between nearest neighbours.", "The slab is bare and stoichiometric. A learned potential (PET-OMat) chose its cut and starting positions, from which r²SCAN+rVV10 relaxed it, with its middle held. A reconstruction may have been missed.", "The remaining notes are on the crystal's structure and ground state.", "The ground state's two gaps alone don't show whether spin–orbit coupling has inverted the bands.", "Without spin–orbit coupling, the gap in r²SCAN+rVV10 of a compound of Pb, Bi or Po can be far wider than the real one, as it is in PbTe and Bi₂Te₃.", "With spin–orbit coupling a gap in r²SCAN+rVV10 is usually too narrow, unless the bands are inverted, so it needn't be nearer the real one than the gap without."], "caution": "Some of these results are doubtful; see the notes after them.", "structure": {"cell": {"a": 4.447, "c": 64.542}, "sites": [["Ca", "3a", 0, 0, 0], ["Ca", "6c", 0, 0, 0.2762], ["Bi", "6c", 0, 0, 0.4509], ["Te", "6c", 0, 0, 0.0858], ["Te", "6c", 0, 0, 0.1899], ["Te", "6c", 0, 0, 0.3619]], "relaxed_in": "r²SCAN+rVV10", "starting_structure": "a calculated one, made by putting other elements into a structure from the Materials Project or the Crystallography Open Database and relaxing it with the learned potential PET-OMat", "slab": {"atoms": 22, "thickness_A": 43.0, "surface_cell": {"a": 4.45, "b": 4.45, "gamma": 120.0}}}, "values": {"surface_energy_J_per_m2": 0.14, "cleavage_energy_meV_per_A2": 18.0, "ionisation_energy_eV": 5.26, "electron_affinity_eV": 4.12, "ionisation_energy_hse06_eV": 5.39, "electron_affinity_hse06_eV": 4.05, "gap_at_face_eV": 1.14, "tensile_surface_stress_averaged_over_directions_N_per_m": 0.1, "outer_atoms_move_out_from_slab_middle_A": {"Te": -0.02}}, "ground_state": {"method": "r²SCAN+rVV10", "program": "dft", "energy_above_hull_meV_per_atom": 15, "magnetic_order": "none"}, "notes_on_the_results": {"notes": ["The values leave out spin–orbit coupling, which takes the crystal's gap from 1.14 to 0.15 eV, and can move both band edges. If it inverts the bands, the real face may have states that cross the gap."]}, "run_times": {"this_property": ["The learned potential PET-OMat, first guess at the structure, which DFT may not use (11 atoms): 11 s on 4 vCPUs (Intel Xeon).", "The learned potential PET-OMat, screening and relaxations of candidate slabs (at most 128 atoms, 15 faces): 5.2 min on 16 vCPUs (AMD EPYC).", "r²SCAN+rVV10 relaxation in a fixed cell (11 atoms, 16 k-points, cell with vacuum, 3 steps): 64 s on 4 vCPUs (Intel Xeon).", "r²SCAN+rVV10 relaxation in a fixed cell (22 atoms, 16 k-points, cell with vacuum, 2 steps): 37 s on 16 vCPUs (AMD EPYC).", "r²SCAN+rVV10 single point, 4 runs: from 13 s (11 atoms, 50 k-points) to 57 s (22 atoms, 25 k-points, cell with vacuum) on 4 vCPUs, summing to 1.8 min.", "r²SCAN+rVV10 single point with band energies (22 atoms, 25 k-points, bands at 16 k-points, cell with vacuum): 46 s on 16 vCPUs (AMD EPYC).", "r²SCAN+rVV10 single point with band energies, 2 runs (11 atoms, bands at 1 k-point): 18 s (25 k-points) and 21 s (49 k-points) on 4 vCPUs (Intel Xeon).", "HSE06 single point with band energies (11 atoms, 49 k-points, bands at 2 k-points): 90 s on 16 vCPUs (Intel Xeon).", "HSE06 single point (11 atoms, 9 k-points, cell with vacuum): 37 s on 16 vCPUs (AMD EPYC).", "Together these used 2.6 vCPU-hours."]}}